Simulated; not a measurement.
{"formula": "Pd2Bi5", "space_group": "C2/c", "property": "Bader charges", "method": {"name": "r²SCAN+rVV10, with Bader's analysis of the density", "program": "our DFT code", "known_error": "In our tests on over 100 crystals, our DFT code's and VASP's mean charges of an element differed by 0.01 e in the median, and by about 0.3 e at most, in perchlorates, where our DFT code's match a calculation with all the electrons."}, "notes": ["Sites are numbered by element in the order of the structure's list, and are given only where an element's atoms differ by 0.05 e or more.", "A Bader charge is not an oxidation state: in a salt it's usually smaller, and in an alloy it also counts how the atoms share the space.", "Our own script averages the atoms' charges, and gives any maximum of the density on a bond between two like atoms of a non-metal or metalloid to those atoms.", "Electrons between the atoms, as in an electride, count as an atom's unless the density has a maximum there.", "The values leave out spin–orbit coupling."], "structure": {"cell": {"a": 15.358, "b": 7.015, "c": 6.823, "beta": 100.97}, "sites": [["Pd", "8f", 0.1066, 0.2398, 0.0832], ["Bi", "4e", 0, 0.9488, 0.25], ["Bi", "8f", 0.0913, 0.3765, 0.4638], ["Bi", "8f", 0.2134, 0.1004, 0.7923]], "relaxed_in": "r²SCAN+rVV10", "starting_structure": "a calculated one from the Alexandria database"}, "values": {"mean_charges_e": {"Pd": -0.53, "Bi": 0.21}, "charges_of_unlike_sites_e": {"Bi1": 0.28, "Bi2": 0.22, "Bi3": 0.17}, "mean_basin_volumes_Å3": {"Pd": 20.4, "Bi": 27.9}}, "ground_state": {"method": "r²SCAN+rVV10", "program": "our DFT code", "energy_above_hull_meV_per_atom": 77, "magnetic_order": "none"}, "run_times": {"this_property": ["Our DFT code, r²SCAN+rVV10 single point with Bader charges (14 atoms, 300 k-points): 43 s on 16 vCPUs (Intel Xeon)."]}}